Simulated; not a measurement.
{"film": "amorphous In–Zn oxide (In:Zn = 2:1)", "defect": "one added H", "series": "Added H atoms in amorphous In–Zn oxide (In:Zn = 2:1), from site to site", "method": "Plane-wave PAW DFT in our DFT code, at the one k-point (¼, ¼, ¼) and at the film's own fixed lattice. r²SCAN found the structures, with the middle of a smooth cutoff at 330 eV in the searches and then at 540 eV. HSE06, DD-PBE0 and HISS are single points at those structures, at 510 eV. DD-PBE0 has 1/ε∞ = 0.246 of exact exchange, by the film's calculated ε∞, and HISS is a double range-separated hybrid. An even number of electrons was relaxed without spin, and then tested for a lower magnetic state in r²SCAN, but in the hybrids only at saddles with a narrow gap. \"HSE06, relaxed\" is no single point, but has each structure converged again in HSE06. At each charge DFT relaxed starting structures about the site, and for a full shell that stayed there a learned potential proposed more. The lowest form at the site was taken, which needn't be the lowest in the cell. Where hops were searched, it then settled, step by step, into any lower minimum that it reaches with its electrons kept, either over less than 0.2 eV or, if that minimum is no hop away, by a way no higher than its lowest hop. Values are for the settled form unless they say otherwise. H was searched throughout one sphere, of radius 3.5 Å about an O, so its forms lie at different places. At +1 it's a hydroxyl. At −1 it was searched as H⁻ on metal, and separately as a hydroxyl beside two electrons that metals trap within 4.2 Å of the H, and a level takes the lower of those in each method unless it says otherwise. That second search mostly began by drawing two metals together as the O between them made way. It had no learned potential, hops or settling, so how fast its form arises is unknown, and charge 0 wasn't started from it. A hop moves an O or H by over 1.5 Å to another site, or changes what an H is bonded to. It keeps any trapped electrons at every minimum and saddle on its way, and in r²SCAN has a barrier back of at least 0.15 eV. Its barrier is r²SCAN's highest saddle over the start, with no zero-point energy or correction for images. Where it has several, those within 0.1 eV of that one were tested too, and some lower ones, as where its prefactor is large. Its rate adds the waiting time over any of them that lengthens the wait by a quarter or more in some method. An untested one may still be the slowest. A rate is along that one way, and counts no time in any minimum but the start. A hop's end may fall further. A single hop may be undone, so these aren't the activation energies of diffusion. Climbing-image nudged elastic bands (NEBs) ran towards the likeliest neighbouring minima. A saddle was sought at each hump, and any that converged was relaxed down both sides, until saddles, or NEBs with no hump, joined the two ends, or a few rounds had run. The lowest hops found are given, with each sort of end in turn. Rates are from harmonic transition-state theory with quantum modes and no thermal expansion, times Skodje and Truhlar's tunnelling factor for a parabolic barrier. A prefactor is one saddle's rate divided by exp(−barrier/kT), so it includes the zero-point energy, which the barrier leaves out. Every method's rate has r²SCAN's prefactor, in which any other mode within 15 cm⁻¹ of zero counts as 15. The modes are the whole cell's, at the lower cutoff. Structures and charges are r²SCAN's. In, Ga and Zn count as bonded to O within 2.65, 2.35 and 2.5 Å, and to H within 2.45, 2.2 and 2.25. A bond to O is broken or made if it passes that by 0.15 Å on both sides. Coordinates are in Å from the O, the vacant site, the H or the middle of two H.", "film's_making": "The film is modelled by 8 cubic, periodic and stoichiometric cells of 168 atoms, with no surface and no hydrogen of their own. A learned potential cooled each from a melt, at 30 K/ps from 1,900 to 700 K, at no pressure. Most compositions were cooled more slowly, but those like this one then tend to crystallise. r²SCAN relaxed the cells to zero pressure, though a cube keeps a shear stress of about 1 GPa, and aged them: it put a vacancy (neutral, and +2) or a proton at each O, or a hydride beside each metal atom, relaxed, undid that and relaxed again, and kept any form that was over 0.04 eV lower with no O–O or metal–metal bond. A wider search can still find lower ones. A sputtered or ALD film isn't made so, and its structure may differ.", "known_errors": "At 34 sites r²SCAN's search was repeated with twice the effort and another seed. Of their 50 lowest barriers, 37 stayed within 0.05 eV. The rest moved by a median of 24%, and three several-fold, mostly as the defect began in another form. At the full cutoff and with opposite finite differences, 12 hops' r²SCAN prefactors moved by 0.08 of a decade (root mean square; 20%), but the harmonic approximation itself wasn't tested. Converged again in cells eight times as large, in r²SCAN at the lower cutoff, 61 barriers moved by 0.10 eV (root mean square; 12% of their mean), and most where the defect rearranges the film widely. Nine more had saddles whose filled level lay over r²SCAN's conduction edge or within 0.3 eV of it, and at least four of those ionised. Even with their electrons kept at the defect, the nine fell by 25% on average (17% in HSE06 at those structures), and two by over 75%. At the same structures, 31 r²SCAN barriers differed in VASP by 0.05 eV (root mean square; 6%). Against the RPA at the same structures, 36 barriers of defects with H were on average 12% lower in r²SCAN, and 7 to 8% in HSE06 and DD-PBE0, while HISS's scattered by 12%. For 24 of bare vacancies, the root mean square difference was 5% in HSE06 and DD-PBE0, 10% in r²SCAN and 14% in HISS. ", "lab_check": "We found no measurement of single hops in a film, or of H⁻'s, so only H⁺'s long-range diffusion was tested. For H⁺ in crystalline In₂O₃, HSE06's diffusivity at 450 °C was 6 times the measured one, within our bar of 30 times, but its activation energy was 44% (0.21 eV) too high, which misses our bar of 25%. In amorphous InGaZnO₄, HSE06's diffusivity (a geometric mean of eight cells) was off from four measured ones by a factor of 12 (from the logarithms' root mean square), within the bar of 30, being about 12 times too low at 100 °C and 19 times too high at 400. Its activation energy was 54% (0.44 eV) over the slope through those four, which misses the bar of 25%, and the other methods' were 46 to 68% over. The search was widened after the first comparison, in which HSE06 had a factor of 14 and 61%. The four are from one study, by way of a later paper's figure, of films rich in H whose ratio we took to be 1:1:1, and don't lie on one line: deuterium's slope up to 200 °C is 0.89 eV, and H's from 300 °C is 1.29. In crystalline ZnO, where we set no bar as measured slopes disagree, HSE06's diffusivity at 300 °C was about 85 times two measured ones, which traps may lower. Models of films' anneals and transistors' drift that were built on like calculations have missed their tests against measurements.", "cell": {"atoms": "In48 Zn24 O96", "side_Å": 13.0, "film's_density_g/cm³": 6.48}, "site": "cell 2, site 156, an O that was chosen at random, apart from its cell's others", "charges": [{"charge": "+1", "start": {"hydrogen_is": "a hydroxyl", "hydrogen": [{"nearest_O_Å": 0.996, "next_O_Å": 1.73, "between_those_O_Å": 2.69, "nearest_O's_metals": "Zn at 2.05 Å (4 O), In at 2.21 Å (6 O), Zn at 2.30 Å (5 O)", "Bader_charge_e": 0.61}]}, "search": "18 relaxations at neighbouring places, 24 NEBs and 31 saddles", "hops": [{"hop": "the proton moves to another O", "saddles_on_the_way": 3, "at_the_highest": "H turns on its O", "H_moves_Å": [2.47], "film's_change": {"furthest_move": "Zn by 1.20 Å", "move_over_0.5_Å": "2 Zn, 3 O and 1 In", "bonds_broken": "1 In–O and 3 Zn–O", "bonds_made": "3 In–O and 1 Zn–O"}, "saddle": {"its_unstable_mode_moves_most": "H", "hydrogen": [{"nearest_O_Å": 0.973, "next_O_Å": 2.45, "between_those_O_Å": 3.08, "nearest_O's_metals": "In at 2.28 Å (6 O), Zn at 2.29 Å (4 O), Zn at 2.40 Å (5 O), In at 2.43 Å (6 O)", "Bader_charge_e": 0.58}], "atoms_within_3.5_Å_of_the_moving_H_xyz": "H 0.00 0.00 0.00; O -0.48 0.85 0.00; Zn -0.92 0.00 2.08; O 2.25 -0.25 0.93; In -0.30 1.19 -2.25; O -1.55 -2.11 -0.10; O -0.41 -0.93 -2.51; O -0.28 -1.71 2.38; O 0.59 1.27 2.66; Zn -0.29 2.78 1.41; In -2.85 1.36 0.08; O 1.86 0.78 -2.45; In 1.75 -1.41 -2.43; In 2.47 1.77 1.50; In 1.77 -0.97 2.79; O -2.43 1.07 2.22; O -2.42 1.42 -2.08", "imaginary_wavenumber_cm⁻¹": 269}, "end": {"hydrogen_is": "a hydroxyl", "hydrogen": [{"nearest_O_Å": 0.969, "next_O_Å": 2.37, "between_those_O_Å": 3.27, "nearest_O's_metals": "In at 2.11 Å (6 O), In at 2.14 Å (5 O), Zn at 2.24 Å (4 O)", "Bader_charge_e": 0.6}]}, "end_over_the_start_eV": {"r²SCAN": 0.36, "HSE06": 0.42, "DD-PBE0": 0.41, "HISS": 0.41}, "barrier_eV": {"r²SCAN": 0.71, "HSE06": 0.73, "DD-PBE0": 0.73, "HISS": 0.7}, "barrier's_range_across_methods": {"eV": 0.02, "percent_of_their_mean": 3}, "repeats": [{"method": "r²SCAN in VASP 6.6.1, with its usual PAW potentials (In_d, Ga_d, Zn, O and H), at 600 eV and at the same k-point and structures. Where a filled level lies within 0.5 eV of the conduction edge, the lower of a singlet and a triplet is taken. A charged cell's PBEsol start warns of BRMIX, as it begins from neutral atoms.", "barrier_eV": 0.75}], "zero-point_change_eV": -0.01, "rates": {"100 °C": {"prefactor_THz": 7.0, "log10_of_the_rate_per_second": {"r²SCAN": 3.3, "HSE06": 3.0, "DD-PBE0": 3.0, "HISS": 3.4}, "range_in_decades": 0.3, "H's_rate_over_D's": 1.2}, "250 °C": {"prefactor_THz": 7.7, "log10_of_the_rate_per_second": {"r²SCAN": 6.1, "HSE06": 5.9, "DD-PBE0": 5.9, "HISS": 6.1}, "range_in_decades": 0.2, "H's_rate_over_D's": 1.2}, "400 °C": {"prefactor_THz": 8.3, "log10_of_the_rate_per_second": {"r²SCAN": 7.6, "HSE06": 7.5, "DD-PBE0": 7.5, "HISS": 7.7}, "range_in_decades": 0.2, "H's_rate_over_D's": 1.2}}, "notes": ["At the saddle, relaxing in HSE06 led to another structure, with a move of 0.8 Å, so that has no value.", "At the end, relaxing in HSE06 led to another structure, with a move of 0.8 Å, so that has no value."]}, {"hop": "the proton moves to another O", "saddles_on_the_way": 3, "H_moves_Å": [1.44], "film's_change": {"furthest_move": "O by 1.01 Å", "move_over_0.5_Å": "4 O and 1 In", "bonds_broken": "2 In–O and 2 Zn–O", "bonds_made": "2 In–O"}, "saddle": {"its_unstable_mode_moves_most": "H", "hydrogen": [{"nearest_O_Å": 1.234, "next_O_Å": 1.26, "between_those_O_Å": 2.48, "nearest_O's_metals": "In at 2.19 Å (5 O), In at 2.23 Å (6 O), In at 2.31 Å (6 O)", "Bader_charge_e": 0.61}], "atoms_within_3.5_Å_of_the_moving_H_xyz": "H 0.00 0.00 0.00; O -0.13 0.32 -1.18; O 0.33 -0.38 1.15; Zn 1.96 -1.42 0.80; O 1.75 1.89 0.14; In -0.16 -1.75 -1.90; In 2.14 0.60 -1.55; In 0.79 1.60 2.05; O 1.84 -1.55 -1.28; In -2.26 0.87 -1.51; O -2.64 0.91 0.61; Zn 0.00 2.93 -0.52; O -2.35 -1.22 -1.96; In -0.41 -1.14 3.07; O -0.99 0.94 3.19", "imaginary_wavenumber_cm⁻¹": 1092}, "end": {"hydrogen_is": "a hydroxyl", "hydrogen": [{"nearest_O_Å": 1.004, "next_O_Å": 1.77, "between_those_O_Å": 2.76, "nearest_O's_metals": "In at 2.25 Å (6 O), In at 2.26 Å (5 O), In at 2.34 Å (6 O)", "Bader_charge_e": 0.61}]}, "end_over_the_start_eV": {"r²SCAN": 1.11, "HSE06": 1.22, "DD-PBE0": 1.22, "HISS": 1.36, "HSE06, relaxed": 1.22}, "barrier_eV": {"r²SCAN": 1.26, "HSE06": 1.42, "DD-PBE0": 1.41, "HISS": 1.64, "HSE06, relaxed": 1.42}, "barrier's_range_across_methods": {"eV": 0.37, "percent_of_their_mean": 26}, "zero-point_change_eV": -0.16, "rates": {"100 °C": {"prefactor_THz": 770.0, "log10_of_the_rate_per_second": {"r²SCAN": -2.2, "HSE06": -4.3, "DD-PBE0": -4.2, "HISS": -7.2, "HSE06, relaxed": -4.3}, "range_in_decades": 5.0, "H's_rate_over_D's": 3.0}, "250 °C": {"prefactor_THz": 260.0, "log10_of_the_rate_per_second": {"r²SCAN": 2.2, "HSE06": 0.8, "DD-PBE0": 0.8, "HISS": -1.3, "HSE06, relaxed": 0.7}, "range_in_decades": 3.6, "H's_rate_over_D's": 2.4}, "400 °C": {"prefactor_THz": 150.0, "log10_of_the_rate_per_second": {"r²SCAN": 4.7, "HSE06": 3.6, "DD-PBE0": 3.6, "HISS": 1.9, "HSE06, relaxed": 3.5}, "range_in_decades": 2.8, "H's_rate_over_D's": 2.1}}}, {"hop": "the proton moves to another O", "saddles_on_the_way": 3, "H_moves_Å": [2.5], "film's_change": {"furthest_move": "O by 0.95 Å", "move_over_0.5_Å": "3 O and 1 In", "bonds_broken": "1 In–O and 2 Zn–O", "bonds_made": "2 In–O"}, "saddle": {"its_unstable_mode_moves_most": "H", "hydrogen": [{"nearest_O_Å": 1.202, "next_O_Å": 1.23, "between_those_O_Å": 2.4, "nearest_O's_metals": "Zn at 1.94 Å (4 O), In at 2.12 Å (6 O), In at 2.39 Å (5 O)", "Bader_charge_e": 0.6}], "atoms_within_3.5_Å_of_the_moving_H_xyz": "H 0.00 0.00 0.00; O -0.38 -0.87 0.73; O 0.52 1.03 -0.43; In -0.17 1.28 1.75; Zn 1.10 -2.02 0.22; In 1.24 0.01 -2.27; Zn -0.93 2.29 -1.09; O -0.95 -0.07 -2.61; O 0.91 -2.08 -1.85; O 2.53 -1.05 1.17; O -1.30 2.80 0.88; In -1.21 -1.66 2.52; O -1.91 0.43 2.64; O -3.42 0.34 -0.09; Zn 2.63 0.78 2.13", "imaginary_wavenumber_cm⁻¹": 906}, "end": {"hydrogen_is": "a hydroxyl", "hydrogen": [{"nearest_O_Å": 0.997, "next_O_Å": 1.63, "between_those_O_Å": 2.61, "nearest_O's_metals": "Zn at 2.08 Å (4 O), In at 2.19 Å (6 O), In at 2.46 Å (6 O)", "Bader_charge_e": 0.6}]}, "end_over_the_start_eV": {"r²SCAN": 1.11, "HSE06": 1.17, "DD-PBE0": 1.17, "HISS": 1.24}, "barrier_eV": {"r²SCAN": 1.29, "HSE06": 1.4, "DD-PBE0": 1.41, "HISS": 1.56, "HSE06, relaxed": 1.4}, "barrier's_range_across_methods": {"eV": 0.27, "percent_of_their_mean": 19}, "zero-point_change_eV": -0.16, "rates": {"100 °C": {"prefactor_THz": 3400.0, "log10_of_the_rate_per_second": {"r²SCAN": -1.9, "HSE06": -3.4, "DD-PBE0": -3.5, "HISS": -5.6, "HSE06, relaxed": -3.4}, "range_in_decades": 3.7, "H's_rate_over_D's": 2.8}, "250 °C": {"prefactor_THz": 1200.0, "log10_of_the_rate_per_second": {"r²SCAN": 2.7, "HSE06": 1.5, "DD-PBE0": 1.5, "HISS": 0.0, "HSE06, relaxed": 1.6}, "range_in_decades": 2.6, "H's_rate_over_D's": 2.2}, "400 °C": {"prefactor_THz": 690.0, "log10_of_the_rate_per_second": {"r²SCAN": 5.2, "HSE06": 4.3, "DD-PBE0": 4.3, "HISS": 3.1, "HSE06, relaxed": 4.3}, "range_in_decades": 2.0, "H's_rate_over_D's": 2.0}}, "notes": ["At the end, relaxing in HSE06 led to another structure, with a move of 0.8 Å, so that has no value."]}]}, {"charge": "−1", "start": {"hydrogen_is": "H on metal", "hydrogen": [{"nearest_O_Å": 2.449, "its_metals": "Zn at 1.66 Å (3 O), In at 1.96 Å (4 O)", "Bader_charge_e": -0.44}]}, "search": "22 relaxations at neighbouring places, 11 NEBs and 17 saddles", "ionising": "It can give electrons to the conduction band, as it becomes a hydroxyl. In r²SCAN the lowest such way found has its top 0.64 eV over the start. That is only an upper bound, and has no rate, since the band lies well over its true edge at this k-point. That way is lower than any hop that was found at this charge, so in r²SCAN it would probably ionise first.", "hops": [{"hop": "H moves among the metals", "saddles_on_the_way": 1, "H_moves_Å": [3.12], "film's_change": {"furthest_move": "O by 1.46 Å", "move_over_0.5_Å": "3 O", "bonds_broken": "1 In–O and 1 Zn–O", "bonds_made": "1 In–O and 2 Zn–O"}, "saddle": {"its_unstable_mode_moves_most": "O", "hydrogen": [{"nearest_O_Å": 2.223, "its_metals": "Zn at 1.62 Å (4 O), In at 1.85 Å (6 O)", "Bader_charge_e": -0.37}], "moving_O's_metals": "Zn at 2.02 Å (4 O), In at 2.06 Å (5 O), In at 2.06 Å (5 O)", "atoms_within_3.5_Å_of_the_moving_O_xyz": "O 0.00 0.00 0.00; Zn -1.61 -0.49 -1.11; In 1.50 0.54 -1.31; In 0.19 -0.46 2.00; H -1.03 0.87 -1.77; Zn -0.06 2.56 1.19; O 1.14 1.54 2.15; O 2.77 -0.81 0.33; O -1.61 -2.38 -1.27; O -1.84 -0.08 2.61; O -3.20 0.42 -0.52; O 2.48 2.21 -0.37; O -0.44 -2.51 2.23; O 0.72 1.00 -3.25", "imaginary_wavenumber_cm⁻¹": 62}, "end": {"hydrogen_is": "H on metal", "hydrogen": [{"nearest_O_Å": 2.278, "its_metals": "Zn at 1.64 Å (3 O), In at 1.81 Å (5 O)", "Bader_charge_e": -0.43}]}, "end_over_the_start_eV": {"r²SCAN": 0.63, "HSE06": 0.61, "DD-PBE0": 0.61, "HISS": 0.64, "HSE06, relaxed": 0.62}, "barrier_eV": {"r²SCAN": 0.9, "HSE06": 0.94, "DD-PBE0": 0.95, "HISS": 1.02, "HSE06, relaxed": 0.93}, "barrier's_range_across_methods": {"eV": 0.12, "percent_of_their_mean": 12}, "repeats": [{"method": "r²SCAN in VASP 6.6.1, with its usual PAW potentials (In_d, Ga_d, Zn, O and H), at 600 eV and at the same k-point and structures. Where a filled level lies within 0.5 eV of the conduction edge, the lower of a singlet and a triplet is taken. A charged cell's PBEsol start warns of BRMIX, as it begins from neutral atoms.", "barrier_eV": 0.92}], "zero-point_change_eV": 0.0, "rates": {"100 °C": {"prefactor_THz": 7.7, "log10_of_the_rate_per_second": {"HSE06": 0.2, "DD-PBE0": 0.1, "HISS": -0.8, "HSE06, relaxed": 0.3}, "range_in_decades": 1.1, "H's_rate_over_D's": 0.9}, "250 °C": {"prefactor_THz": 8.8, "log10_of_the_rate_per_second": {"HSE06": 3.9, "DD-PBE0": 3.8, "HISS": 3.2, "HSE06, relaxed": 3.9}, "range_in_decades": 0.8, "H's_rate_over_D's": 0.9}, "400 °C": {"prefactor_THz": 9.5, "log10_of_the_rate_per_second": {"HSE06": 5.9, "DD-PBE0": 5.9, "HISS": 5.4, "HSE06, relaxed": 6.0}, "range_in_decades": 0.6, "H's_rate_over_D's": 0.9}}, "notes": ["At the saddle, in r²SCAN, the highest filled level lies over the conduction edge or within 0.3 eV of it, so in a larger cell the band may take its electrons."]}, {"hop": "H moves among the metals", "saddles_on_the_way": 1, "H_moves_Å": [4.06], "film's_change": {"furthest_move": "O by 1.26 Å", "move_over_0.5_Å": "3 O", "bonds_broken": "1 In–O and 1 Zn–O", "bonds_made": "1 In–O and 1 Zn–O"}, "saddle": {"its_unstable_mode_moves_most": "H", "hydrogen": [{"nearest_O_Å": 2.094, "its_metals": "In at 1.86 Å (4 O), In at 2.17 Å (6 O), In at 2.39 Å (6 O)", "Bader_charge_e": -0.4}], "atoms_within_3.5_Å_of_the_moving_H_xyz": "H 0.00 0.00 0.00; In 0.79 -1.57 0.60; O 0.96 1.85 -0.14; In 0.94 0.46 -1.91; O -0.26 -1.80 -1.28; In -1.17 2.09 0.07; O -2.56 0.33 0.22; O 1.98 -0.06 1.69; O -1.15 0.89 -2.32; O -0.49 1.65 2.17; In -2.14 -0.95 -1.49; O -0.80 -2.00 1.94; Zn -0.74 -0.05 2.95; In 1.59 2.04 1.91; O 2.81 -2.05 0.18", "imaginary_wavenumber_cm⁻¹": 229}, "end": {"hydrogen_is": "H on metal", "hydrogen": [{"nearest_O_Å": 2.237, "its_metals": "In at 1.75 Å (5 O), In at 2.25 Å (6 O)", "Bader_charge_e": -0.41}]}, "end_over_the_start_eV": {"r²SCAN": -0.12, "HSE06": -0.24, "DD-PBE0": -0.23, "HISS": -0.3, "HSE06, relaxed": -0.24}, "barrier_eV": {"r²SCAN": 1.04, "HSE06": 0.98, "DD-PBE0": 0.98, "HISS": 1.04, "HSE06, relaxed": 0.97}, "barrier's_range_across_methods": {"eV": 0.07, "percent_of_their_mean": 7}, "zero-point_change_eV": -0.04, "rates": {"100 °C": {"prefactor_THz": 76.0, "log10_of_the_rate_per_second": {"HSE06": 0.7, "DD-PBE0": 0.6, "HISS": -0.2, "HSE06, relaxed": 0.8}, "range_in_decades": 1.0, "H's_rate_over_D's": 1.3}, "250 °C": {"prefactor_THz": 69.0, "log10_of_the_rate_per_second": {"HSE06": 4.4, "DD-PBE0": 4.4, "HISS": 3.8, "HSE06, relaxed": 4.5}, "range_in_decades": 0.7, "H's_rate_over_D's": 1.2}, "400 °C": {"prefactor_THz": 66.0, "log10_of_the_rate_per_second": {"HSE06": 6.5, "DD-PBE0": 6.5, "HISS": 6.0, "HSE06, relaxed": 6.5}, "range_in_decades": 0.5, "H's_rate_over_D's": 1.2}}, "notes": ["At the saddle, in r²SCAN, the highest filled level lies over the conduction edge or within 0.3 eV of it, so in a larger cell the band may take its electrons."]}]}], "note_on_the_runs": "A run of rough relaxations has up to four, with the time of all and the steps of the longest.", "run_times": ["rough r²SCAN relaxations of a search, in our DFT code, 11 runs (169 atoms): 141 to 561 s each on 4 vCPUs (AMD EPYC).", "rough r²SCAN bands, with their saddles and descents, in our DFT code, 35 runs (169 atoms): 137 to 1,406 s each on 8 vCPUs (AMD EPYC, Intel Xeon).", "r²SCAN saddle search and single point, in our DFT code, 6 runs (169 atoms): 195 to 611 s each on 8 vCPUs (AMD EPYC).", "single points in HSE06, DD-PBE0, HISS, with the search for lower states, in our DFT code, 10 runs (169 atoms): 36 to 118 s each on one H200.", "HSE06 saddle search and single point, in our DFT code, 5 runs (169 atoms): 29 to 56 s each on one H200.", "r²SCAN relaxation and single point, in our DFT code, 5 runs (169 atoms): 162 to 209 s each on 8 vCPUs (AMD EPYC).", "HSE06 relaxation and single point, in our DFT code, 5 runs (169 atoms): 21 to 30 s each on one H200.", "the whole cell's rough r²SCAN force constants, by finite differences, in our DFT code, 7 runs (169 atoms): 179 to 207 s each on one H200."]}